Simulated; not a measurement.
{"formula": "BeBr2", "space_group": "Ibam", "property": "relaxed structure and ground state", "method": {"name": "rVV10", "program": "VASP 6.6.1", "in_general": "The crystal is relaxed with density functional theory in VASP, a plane-wave PAW code, using rVV10, a nonlocal van der Waals functional, with spin. DFT starts from a learned potential's guess (PET-MAD or PET-OMat) where that lies near the starting structure, and from the starting structure too where the guess goes far. A few collinear magnetic orders are tried wherever a moment survives, and the relaxation keeps the starting symmetry unless such an order lowers it. All this is at 0 K, for perfectly ordered crystals, without zero-point energy, spin–orbit coupling or a Hubbard U. VASP gives the energies, forces and stresses, and our own optimiser moves the atoms and the cell, with the stress corrected for the finite cutoff."}, "values": {"volume_Å3_per_atom": 26.27, "density_g_per_cm3": 3.56, "formation_energy_eV_per_atom": -0.975, "band_gap_eV": 4.84, "least_direct_gap_eV": 4.95, "magnetic_order": "none"}, "structure": {"cell": {"a": 5.473, "b": 10.318, "c": 5.583}, "sites": [["Be", "4a", 0, 0, 0.25], ["Br", "8j", 0.2214, 0.1177, 0]], "relaxed_in": "rVV10", "starting_structure": "a measured one from the Crystallography Open Database", "before_relaxation": {"space_group": "Ibam", "cell": {"a": 5.569, "b": 10.405, "c": 5.543}, "sites": [["Be", "4a", 0, 0, 0.25], ["Br", "8j", 0.2142, 0.115, 0]]}}, "measured": ["Measured at an unlisted temperature: a = 5.569 Å, b = 10.405 Å and c = 5.543 Å (Zhurnal Neorganicheskoi Khimii 45, 1619, 2000; COD 1526850). The relaxed volume is 1.8% smaller. In the measured cell, the relaxed fractional coordinates put every atom within 0.05 Å of its measured place."], "notes_on_the_results": {"notes": ["Relaxed BeBr₂: space group Ibam, 6 atoms in the primitive cell, 26.27 Å³ per atom, 3.56 g/cm³", "Neighbours: Be has 4 Br at 2.21 Å [BeBr₄ tetrahedron, angles 102 to 114°]. Br has 2 Be at 2.21 Å (78° apart). The shortest Be–Be distance is 2.79 Å.", "The strongest bonds, judged by their lengths, form chains, and the shortest contact between those is Br–Br at 3.87 Å.", "Formation energy: −0.975 eV per atom, from hcp Be (space group P6_3/mmc) and solid Br₂ (space group Cmce).", "Magnetism: no moments survive from a start with parallel spins.", "Band gap (rVV10): 4.84 eV, indirect, from a point near k = (0.53, 0, 0) to Γ. The least direct gap is 4.95 eV, at Γ. Here k is in the reciprocal axes of the conventional cell."]}, "run_times": {"this_calculation": ["VASP, rVV10 single point (6 atoms, 32 k-points, spin-polarised, light settings): 24 s on 16 vCPUs (Intel Xeon).", "The learned potential PET-OMat, finite-difference Hessian to precondition DFT's relaxation, 3 runs (6 atoms): 7 to 9 s each on 4 vCPUs (AMD EPYC), summing to 24 s.", "VASP, rVV10 relaxation, 3 runs (6 atoms): from 61 s (32 k-points, 3 steps) to 1.7 min (32 k-points, 6 steps) on 16 vCPUs, summing to 4.0 min.", "VASP, rVV10 single point with band energies (6 atoms, 72 k-points, bands at 104 k-points): 61 s on 16 vCPUs (AMD EPYC).", "Together these used 88 vCPU-minutes."]}}